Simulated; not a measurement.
{"formula": "Sr2ScHfO6", "space_group": "C2/m", "property": "electric field gradients and quadrupole couplings", "method": {"name": "r²SCAN", "program": "dft", "known_error": "In our tests on 74 crystals, none a known magnet or with a U, 83 quadrupole couplings lay typically 10% from the measured ones, but small ones can be far off, and in four salts with nearly degenerate d orbitals Fe's Mössbauer splittings were mostly 1.6 to 3 times too large."}, "notes": ["The gradients are for atoms at rest. Vzz is the tensor's principal value of largest size. A coupling is the size of eQVzz/h, for the isotope's tabulated quadrupole moment Q (Stone, IAEA, INDC(NDS)-0833, 2021). A site's number counts its element's sites in the structure's order.", "Spin–orbit coupling is left out, which can move the gradients at and beside Hf. In our tests it moved some heavy elements' by next to nothing, and Bi's in Bi₂Se₃ by over half.", "The gradients are those of the magnetic state, whose order, uneven filling of the orbitals or slight distortion can give a site a gradient or an asymmetry that the structure's symmetry forbids. Where it makes a site's atoms differ, the largest is given. An NQR line leaves out the hyperfine field of that order, which would split it.", "The remaining notes are on the crystal's structure and ground state.", "r²SCAN can give a metal moments that are too large, or that the real one lacks, and can choose the wrong order."], "caution": "Some of these results are doubtful; see the notes after them.", "values": {"sites": {"Sr": {"Vzz_1e21_V_per_m2": -3.68, "asymmetry": 0.35, "isotope": "87Sr", "quadrupole_coupling_size_MHz": 27.2, "highest_NQR_line_MHz": 4.48}, "Sc": {"Vzz_1e21_V_per_m2": -0.72, "asymmetry": 0.02, "Vzz_axis": "at 44° to its shortest bond (to O)", "isotope": "45Sc", "quadrupole_coupling_size_MHz": 3.83, "highest_NQR_line_MHz": 0.82}, "Hf": {"Vzz_1e21_V_per_m2": -4.15, "asymmetry": 0.29, "isotope": "177Hf", "quadrupole_coupling_size_MHz": 338, "highest_NQR_line_MHz": 71.7}, "O1": {"Vzz_1e21_V_per_m2": 2.23, "asymmetry": 0.98, "isotope": "17O", "quadrupole_coupling_size_MHz": 1.38, "highest_NQR_line_MHz": 0.366}, "O2": {"Vzz_1e21_V_per_m2": -2.63, "asymmetry": 0.12, "isotope": "17O", "quadrupole_coupling_size_MHz": 1.63, "highest_NQR_line_MHz": 0.488}}}, "structure": {"cell": {"a": 10.007, "b": 5.782, "c": 5.815, "beta": 125.44}, "sites": [["Sr", "4i", 0.2502, 0, 0.7581], ["Sc", "2a", 0, 0, 0], ["Hf", "2d", 0, 0.5, 0.5], ["O", "4i", 0.2514, 0, 0.3249], ["O", "8j", 0.0397, 0.2509, 0.7882]], "relaxed_in": "r²SCAN", "starting_structure": "a calculated one from the Alexandria database"}, "ground_state": {"method": "r²SCAN", "program": "dft", "energy_above_hull_meV_per_atom": 84, "magnetic_order": "ferromagnetic"}, "notes_on_the_results": {"notes": ["At Sr, Hf, O1 and O2, a coarser mesh of k-points may change the gradient by up to a quarter, or by 0.04 × 10²¹ V/m² where it is small.", "Where the asymmetry is near 1, Vzz's sign and axis say little.", "The remaining notes are on the crystal's structure and ground state.", "The crystal's carriers and moments are those of holes in its anions' p bands. A functional without exact exchange spreads such holes too far, and so can a hybrid on the same symmetric structure. A real crystal would probably trap them, on single anions or in bonds between two, and not be a magnetic metal."]}, "run_times": {"this_property": ["r²SCAN single point with electric field gradients, 2 runs (10 atoms, spin-polarised): 63 s (11×11×11 k-mesh) and 2.3 min (14×14×14 k-mesh) on 16 vCPUs (AMD EPYC)."]}}